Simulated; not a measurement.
{"material": "amorphous Ge₃₃Te₃₅Se₃₂", "nominal_atomic_percent": {"Ge": 33.0, "Se": 32.0, "Te": 35.0}, "how_its_cells_were_made": "A learned potential (a NEP) cooled 6 melts of about 100 atoms (starting temperature 1200 K) at 0.7 K/ps, under 0.3 GPa, and another, PET-MAD, annealed them. VASP, in r²SCAN+rVV10 without spin, then relaxed each glass's atoms and volume at 0 K. The melts were cooled under a load, which was chosen to bring six trial glasses near their measured densities. So fast a quench leaves more disorder than a real glass has, and the composition may really crystallise or unmix.", "cell": "Number 5 of 6. One cell's values scatter about the glass's.", "atoms_in_the_cell": {"Ge": 33, "Se": 32, "Te": 35}, "structure": {"method": "A learned potential's quench, last relaxed in r²SCAN+rVV10 by our DFT code.", "cubic_cell_side_angstrom": 14.692, "positions_angstrom": {"Ge": [[11.37, 8.37, 2.71], [2.41, 10.61, 7.63], [11.13, 14.36, 4.66], [5.11, 12.61, 9.14], [1.19, 14.05, 0.95], [7.04, 3.42, 6.4], [12.37, 4.87, 1.86], [4.7, 8.24, 7.0], [0.04, 3.45, 9.08], [0.8, 7.64, 8.68], [3.4, 1.27, 8.64], [3.29, 11.41, 1.91], [1.41, 6.27, 10.87], [7.22, 11.63, 6.51], [2.6, 12.55, 11.85], [6.0, 2.96, 1.94], [13.74, 1.52, 6.36], [5.2, 5.59, 11.08], [9.51, 11.74, 2.77], [3.97, 3.8, 7.96], [7.83, 8.84, 3.31], [8.65, 6.57, 12.3], [1.27, 2.46, 5.75], [12.48, 0.12, 13.42], [4.52, 7.09, 2.59], [1.99, 9.38, 4.68], [9.8, 12.89, 11.88], [10.82, 3.42, 12.42], [8.38, 3.68, 9.92], [3.58, 7.04, 13.77], [2.73, 1.43, 2.64], [9.42, 5.75, 8.87], [5.77, 13.28, 12.67]], "Se": [[9.81, 14.19, 2.71], [7.63, 13.58, 11.1], [8.31, 7.49, 10.02], [1.9, 12.05, 14.57], [1.11, 1.43, 9.64], [5.32, 7.67, 12.1], [1.36, 3.18, 3.49], [12.95, 2.4, 12.79], [7.75, 3.98, 3.18], [5.0, 1.29, 3.33], [10.89, 5.62, 11.56], [7.14, 4.35, 11.91], [6.33, 7.19, 4.16], [10.78, 6.6, 1.25], [14.1, 4.92, 10.81], [1.85, 13.98, 3.25], [4.05, 14.6, 11.76], [5.3, 5.71, 8.73], [2.54, 12.59, 8.82], [10.2, 14.29, 13.77], [12.67, 2.84, 8.04], [9.85, 8.58, 4.57], [1.16, 10.46, 2.79], [13.42, 13.3, 11.86], [3.06, 8.78, 9.02], [2.29, 1.37, 0.29], [3.9, 10.48, 5.7], [9.81, 2.04, 10.8], [0.45, 9.8, 6.5], [2.91, 0.88, 6.25], [12.39, 1.71, 4.42], [4.86, 4.12, 5.73]], "Te": [[8.14, 1.87, 4.61], [11.62, 13.48, 10.05], [6.92, 1.99, 8.59], [8.62, 5.47, 6.38], [11.9, 9.2, 8.36], [0.3, 7.59, 0.82], [12.24, 9.72, 13.48], [1.45, 4.71, 7.19], [13.96, 13.71, 7.11], [12.94, 12.52, 4.85], [4.79, 10.95, 12.21], [9.63, 12.04, 7.48], [11.09, 2.62, 1.56], [11.75, 6.58, 7.77], [3.04, 4.35, 11.79], [9.77, 0.0, 6.87], [5.78, 13.86, 0.53], [7.2, 1.56, 0.04], [9.86, 10.28, 12.29], [13.32, 14.19, 1.11], [4.46, 9.03, 0.77], [2.54, 6.85, 4.37], [12.05, 10.59, 1.42], [4.46, 4.9, 0.99], [9.35, 3.86, 14.56], [7.75, 11.47, 0.67], [12.83, 5.08, 4.44], [1.28, 8.17, 12.81], [8.39, 8.66, 0.8], [13.6, 7.66, 3.88], [5.74, 13.73, 6.64], [6.3, 10.07, 8.43], [14.53, 4.92, 0.41], [14.02, 9.4, 10.14], [6.88, 11.3, 3.86]]}}, "density": {"method": "The volume that VASP's r²SCAN+rVV10 gave after the learned potential's quench.", "known_error": "It was about 4% under the measured density in 32 chalcogenide glasses and films.", "g_per_cm3": 4.92}, "thermal_conductivity": {"method": "Calculated by the harmonic theory of Allen and Feldman, in r²SCAN+rVV10 without spin, by our plane-wave PAW DFT code. That relaxed the cell's atoms again at its volume, to 0.003 eV/Å, and found its force constants by perturbation theory, at 300 eV and Γ. They were interpolated to 4×4×4 wavevectors, with the long-ranged forces of the Born charges. A mode's diffusivity sums its couplings to the others by the heat flux, and we gave that sum's delta function a Gaussian's standard deviation of 0.34 meV, which is four spacings of the lower half of the modes. The modes have Bose–Einstein statistics, and the structure is frozen at every temperature. Anharmonicity, the long free paths of sound waves, any electrons' heat and a film's interfaces are left out.", "known_error": "It usually reads low, and it failed its check on changes. For about 35 chalcogenide glasses and films at room temperature, it gave a median of about 0.75 of the measured value, and 0.6 to 1.15 for eight in ten. Most bulk selenides read about 0.7, as did Ge₂Sb₂Te₅, the best-measured film, while one laboratory's films and two Te-rich glasses mostly read high. It followed the changes among bulk Ge–Ga–Se glasses, but among like tellurides it did worse than assuming none. Other temperatures are unchecked, and many such glasses soften or crystallise below 600 K.", "at_300_k_w_per_m_k": 0.131, "along_x_y_and_z_at_300_k_w_per_m_k": [0.141, 0.118, 0.133], "by_temperature_w_per_m_k": {"100 K": 0.121, "150 K": 0.127, "200 K": 0.129, "250 K": 0.13, "300 K": 0.131, "400 K": 0.131, "500 K": 0.132, "600 K": 0.132}}, "dielectric_response": {"method": "Perturbation theory in r²SCAN+rVV10 by our DFT code, on one shifted k-point, with the ions' part from the harmonic modes at Γ. One soft mode can dominate that part in a cell.", "known_error": "These weren't checked against measurements, and defect levels in a quenched cell's gap can inflate them. In 99 chalcogenide cells the electronic constant was a median 6% above that of a method in VASP, and the static one 9%.", "electronic_dielectric_constant": 10.7, "static_dielectric_constant": 16.6, "mean_born_charges_e": {"Ge": 2.24, "Se": -1.59, "Te": -0.65}}, "run_times": ["r²SCAN+rVV10 relaxation, perturbation theory with a field and Allen–Feldman sums in our DFT code (100 atoms): 1,188 s on 16 vCPUs (AMD EPYC)."]}